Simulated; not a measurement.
{"material": "amorphous SiO₂/largely crystalline HfO₂ with an oxide layer of 50% Be and 50% Cs", "family": "dipole layers between amorphous silica and largely crystalline hafnia", "design": {"dopant": "Cs", "codopant": "Be", "share": 50}, "added_cations_1e14_per_cm2": {"Be": 3.63, "Cs": 3.63}, "method": "Learned potentials made this structure. NEP89 quenched the two films, and PET-MAD relaxed them, and then, with every mass set to 25 u, melted the middle of the stack at 5000 K, held it at 3200 K for 4.5 ps, cooled it to 1400 K in 9 ps and then to 100 K, and relaxed it. r²SCAN at 500 eV (PAW, Γ point, dipole correction) then relaxed it for up to 12 steps, towards 0.12 eV/Å. Atoms tagged 0 stayed where the potentials put them, and those tagged 2 moved as one body. The undoped stacks' and crystalline oxides' values were calculated beforehand in the DFT code, with the same PAW files. A threshold shift is the vacuum step of a blank, which is the same stack with a layer of HfO₂, less this stack's.", "check_against_measurements": "This method missed its check: for six elements, differences between mean shifts were 0.32 V off, where 0.25 was allowed and predicting no change gives 0.44. That supports a large change's direction, and not its size. The other quantities are unchecked. No measured shift was compared for Be. No measured shift was compared for Cs.", "limits": "There is no silicon channel, gate metal or fixed charge, and the layer was put at the interface by hand. The potentials have no explicit long-range electrostatics. PET-MAD's energies favour large dipoles more than r²SCAN's do, so it probably exaggerates differences between layers. The slab's free faces can set its gap. The melt's height is fixed by an assumed volume for each oxide, which the added thickness mostly repeats.", "note": "This is one small glass. Its step scatters from glass to glass by 0.6 to 1.2 V, depending on the layer, so only the mean of many is a prediction. A state's shares are as the DFT code divides it among the atoms, and another division would give other shares.", "zero_of_the_shifts": "The blank only adds HfO₂ to HfO₂, which should shift nothing, yet its vacuum step lies 0.26 ± 0.05 V from that of the stack with no layer, for an unknown cause. So the zero of these shifts is unsure by about that much, and those from the blank were mostly more negative than the measured ones.", "threshold_shift_of_all_cells_V": {"mean": -1.373, "standard_error": 0.101, "cells": 124, "mean_from_the_stack_with_no_layer": -1.105}, "r2SCAN": {"vacuum_step_hafnia_less_silica_eV": 1.06, "slab_gap_eV": 3.167, "highest_filled_state_shares": {"Si": 0.0, "O": 0.95, "Hf": 0.05, "Be": 0.0, "Cs": 0.0}, "lowest_empty_state_shares": {"Si": 0.23, "O": 0.69, "Hf": 0.01, "Be": 0.01, "Cs": 0.06}, "threshold_shift_V": -2.022, "largest_force_left_eV_per_angstrom": 0.082, "dopants": {"Be": {"effective_coordination_number": 2.84, "oxygen_bond_angstrom": 1.535, "share_of_its_oxygens_on_Si": 0.3, "share_of_its_oxygens_on_Hf": 0.6}, "Cs": {"effective_coordination_number": 5.68, "oxygen_bond_angstrom": 3.086, "share_of_its_oxygens_on_Si": 0.46, "share_of_its_oxygens_on_Hf": 0.54}}, "Si_O_Si_bridges": 46, "oxygens_on_one_Si": 4, "O_O_bonds": 0}, "structure_from_the_learned_potentials": {"cell_angstrom": [10.5, 10.5, 29.0], "elements": "Si O Si O O Si Si O Si O O O O Si O Si O O O O Si O Si O O Si Si Si O O O O Si O O Si O O O Si O O O Si O Si O O O O O O O Si Si O O O O O O O Si Si Si O Si O O Si O O Hf Hf Hf Hf Hf O O O Hf Hf O Hf Hf O O O O O O Hf O O O O O O Hf Hf O Hf O O O O O O Hf O O O Hf O Hf O Hf Hf O O O O O Hf O Hf O O O O O Hf Hf O Hf Hf O O O O O O O O Be Be Be O O Be O O Cs O Cs O Cs Cs", "tags": "11110010100100000000010111100001010100101010001010110011000111111111001122212222211122112112121211111212111212122212112122121212122112212111212211111111111111", "positions_angstrom": [[7.228, 4.775, 9.165], [4.896, 2.227, 11.93], [1.015, 1.497, 11.385], [2.467, 1.092, 12.028], [0.617, 8.298, 5.787], [5.634, 7.336, 8.467], [5.623, 3.707, 11.717], [6.863, 6.361, 8.917], [9.751, 8.461, 11.67], [8.092, 10.269, 7.863], [0.619, 5.64, 5.922], [4.957, 8.017, 9.769], [3.835, 1.949, 5.296], [0.667, 4.243, 6.752], [4.625, 6.351, 7.641], [8.202, 0.136, 6.268], [4.425, 3.103, 7.538], [7.179, 9.641, 5.457], [0.771, 4.534, 8.351], [8.822, 2.155, 8.497], [4.677, 1.736, 8.376], [6.209, 3.961, 10.174], [8.435, 2.931, 7.13], [2.419, 9.059, 9.827], [6.634, 3.802, 12.956], [3.17, 5.788, 11.471], [3.908, 1.121, 11.265], [1.352, 7.004, 6.383], [7.817, 1.752, 6.146], [5.42, 7.312, 5.295], [9.778, 3.491, 6.43], [10.305, 8.977, 10.236], [3.579, 0.453, 5.939], [0.897, 3.361, 14.088], [2.006, 3.444, 6.32], [3.742, 8.653, 10.644], [9.753, 10.49, 5.788], [1.272, 7.04, 8.016], [3.447, 7.415, 11.707], [5.799, 8.831, 5.861], [4.363, 10.016, 11.344], [2.869, 7.014, 5.834], [1.004, 3.108, 11.375], [7.788, 0.97, 8.911], [6.238, 1.427, 8.7], [0.658, 9.84, 6.284], [8.605, 4.835, 10.034], [2.009, 0.063, 5.73], [0.351, 6.173, 10.324], [0.725, 9.852, 7.893], [8.105, 0.628, 10.429], [8.59, 9.446, 12.269], [3.978, 0.544, 7.517], [3.627, 3.347, 6.142], [9.526, 5.653, 11.063], [0.994, 0.822, 9.922], [5.976, 8.555, 7.454], [4.214, 4.76, 5.543], [7.401, 4.099, 7.653], [2.044, 5.242, 12.498], [0.433, 8.37, 12.747], [3.817, 1.666, 9.75], [0.875, 4.091, 12.68], [1.341, 5.838, 9.116], [8.616, 0.562, 11.969], [9.934, 4.855, 12.414], [0.99, 9.771, 9.458], [8.876, 7.071, 11.533], [4.566, 9.791, 5.378], [4.319, 6.324, 6.038], [10.212, 0.945, 12.171], [2.766, 5.626, 9.89], [6.824, 4.575, 22.173], [9.412, 2.821, 23.272], [4.161, 9.824, 23.264], [10.441, 6.446, 19.583], [9.414, 9.821, 23.269], [8.265, 1.075, 23.697], [5.415, 6.322, 21.689], [2.694, 6.324, 21.884], [1.578, 4.574, 22.176], [5.21, 6.344, 19.492], [9.038, 6.475, 18.025], [0.082, 2.786, 19.611], [9.411, 6.32, 23.271], [5.456, 4.577, 23.648], [1.202, 2.964, 17.987], [6.581, 4.672, 20.047], [0.205, 8.076, 23.638], [1.32, 8.101, 19.978], [2.436, 0.97, 15.911], [1.578, 8.075, 22.168], [3.208, 8.986, 16.726], [8.264, 4.574, 23.7], [1.124, 9.847, 17.825], [0.204, 4.57, 23.646], [9.36, 4.551, 19.752], [1.135, 1.072, 20.112], [7.856, 8.167, 18.389], [1.308, 2.499, 15.975], [9.092, 3.767, 17.063], [6.827, 8.069, 22.17], [6.615, 7.985, 20.045], [2.691, 2.826, 21.888], [2.598, 4.085, 16.286], [4.365, 1.099, 18.935], [1.249, 6.361, 18.007], [0.166, 2.816, 21.69], [2.487, 4.656, 18.209], [7.946, 6.32, 21.878], [6.8, 2.964, 18.036], [5.412, 2.832, 21.688], [6.828, 1.074, 22.17], [2.691, 9.825, 21.876], [10.387, 10.038, 19.418], [5.454, 1.076, 23.637], [5.47, 2.644, 19.535], [2.586, 7.994, 18.284], [8.265, 8.067, 23.697], [9.32, 1.378, 18.952], [7.94, 2.826, 21.883], [3.014, 8.078, 23.695], [6.624, 1.008, 20.131], [4.162, 2.826, 23.274], [4.174, 4.219, 19.237], [1.575, 1.074, 22.17], [6.555, 6.337, 17.985], [3.014, 1.073, 23.695], [4.115, 8.268, 19.569], [0.163, 9.825, 21.684], [5.455, 8.075, 23.641], [5.355, 9.958, 19.502], [8.39, 1.976, 16.929], [3.014, 4.578, 23.705], [4.163, 6.325, 23.274], [7.901, 4.763, 18.425], [5.414, 9.82, 21.681], [9.305, 8.261, 19.821], [3.763, 6.33, 18.011], [6.385, 9.505, 17.897], [0.17, 6.32, 21.691], [1.386, 4.644, 20.025], [0.205, 1.069, 23.644], [7.937, 9.822, 21.888], [7.272, 2.54, 13.774], [10.298, 10.061, 16.628], [0.439, 9.065, 14.038], [7.334, 2.322, 15.289], [4.532, 4.965, 11.834], [2.225, 10.151, 16.684], [7.673, 1.354, 12.915], [10.132, 1.227, 16.226], [5.23, 4.813, 15.596], [0.274, 9.231, 15.413], [10.393, 6.134, 15.426], [9.107, 9.601, 17.615], [5.169, 0.14, 15.437], [6.346, 7.504, 12.773]]}, "structure_after_r2SCAN": {"cell_angstrom": [10.5, 10.5, 29.0], "elements": "Si O Si O O Si Si O Si O O O O Si O Si O O O O Si O Si O O Si Si Si O O O O Si O O Si O O O Si O O O Si O Si O O O O O O O Si Si O O O O O O O Si Si Si O Si O O Si O O Hf Hf Hf Hf Hf O O O Hf Hf O Hf Hf O O O O O O Hf O O O O O O Hf Hf O Hf O O O O O O Hf O O O Hf O Hf O Hf Hf O O O O O Hf O Hf O O O O O Hf Hf O Hf Hf O O O O O O O O Be Be Be O O Be O O Cs O Cs O Cs Cs", "tags": "11110010100100000000010111100001010100101010001010110011000111111111001122212222211122112112121211111212111212122212112122121212122112212111212211111111111111", "positions_angstrom": [[7.21, 4.781, 9.157], [4.861, 2.335, 11.923], [0.998, 1.633, 11.331], [2.436, 1.194, 11.986], [0.617, 8.298, 5.787], [5.634, 7.336, 8.467], [5.595, 3.805, 11.671], [6.863, 6.361, 8.917], [9.712, 8.588, 11.683], [8.092, 10.269, 7.863], [0.619, 5.64, 5.922], [4.943, 8.072, 9.732], [3.835, 1.949, 5.296], [0.667, 4.243, 6.752], [4.625, 6.351, 7.641], [8.202, 0.136, 6.268], [4.425, 3.103, 7.538], [7.179, 9.641, 5.457], [0.771, 4.534, 8.351], [8.822, 2.155, 8.497], [4.677, 1.736, 8.376], [6.159, 3.971, 10.111], [8.435, 2.931, 7.13], [2.421, 9.153, 9.826], [6.648, 3.976, 12.85], [3.167, 5.902, 11.433], [3.894, 1.209, 11.264], [1.352, 7.004, 6.383], [7.817, 1.752, 6.146], [5.42, 7.312, 5.295], [9.778, 3.491, 6.43], [10.291, 9.092, 10.251], [3.579, 0.453, 5.939], [0.85, 3.569, 13.977], [2.006, 3.444, 6.32], [3.757, 8.742, 10.628], [9.753, 10.49, 5.788], [1.272, 7.04, 8.016], [3.458, 7.515, 11.687], [5.799, 8.831, 5.861], [4.371, 10.108, 11.332], [2.869, 7.014, 5.834], [0.998, 3.246, 11.293], [7.788, 0.97, 8.911], [6.238, 1.427, 8.7], [0.658, 9.84, 6.284], [8.572, 4.88, 10.03], [2.009, 0.063, 5.73], [0.288, 6.257, 10.263], [0.725, 9.852, 7.893], [8.078, 0.654, 10.43], [8.565, 9.577, 12.306], [3.978, 0.544, 7.517], [3.627, 3.347, 6.142], [9.458, 5.782, 11.021], [0.99, 0.927, 9.872], [5.976, 8.555, 7.454], [4.214, 4.76, 5.543], [7.401, 4.099, 7.653], [2.003, 5.405, 12.421], [0.389, 8.514, 12.766], [3.812, 1.712, 9.734], [0.836, 4.261, 12.58], [1.313, 5.854, 9.116], [8.596, 0.689, 11.977], [9.88, 4.986, 12.352], [0.987, 9.858, 9.467], [8.822, 7.208, 11.489], [4.566, 9.791, 5.378], [4.319, 6.324, 6.038], [10.194, 1.077, 12.107], [2.747, 5.702, 9.863], [6.686, 5.378, 21.973], [9.273, 3.624, 23.072], [4.023, 10.627, 23.064], [10.309, 7.211, 19.386], [9.275, 10.624, 23.069], [8.126, 1.878, 23.497], [5.277, 7.125, 21.489], [2.555, 7.127, 21.684], [1.439, 5.378, 21.976], [5.121, 7.145, 19.279], [8.923, 7.226, 17.806], [-0.053, 3.562, 19.445], [9.272, 7.123, 23.071], [5.317, 5.38, 23.448], [1.152, 3.685, 17.889], [6.445, 5.47, 19.821], [0.066, 8.88, 23.438], [1.18, 8.916, 19.772], [2.535, 1.699, 15.839], [1.439, 8.878, 21.968], [3.12, 9.662, 16.498], [8.125, 5.378, 23.5], [1.066, 10.581, 17.617], [0.066, 5.373, 23.446], [9.219, 5.329, 19.549], [1.016, 1.845, 19.913], [7.757, 8.932, 18.193], [1.263, 3.103, 15.935], [8.961, 4.4, 16.906], [6.688, 8.872, 21.97], [6.496, 8.768, 19.819], [2.552, 3.63, 21.688], [2.349, 4.878, 16.078], [4.242, 1.858, 18.73], [1.12, 7.145, 17.811], [0.028, 3.62, 21.49], [2.347, 5.431, 18.026], [7.807, 7.123, 21.678], [6.679, 3.696, 17.849], [5.274, 3.636, 21.488], [6.69, 1.877, 21.97], [2.552, 10.628, 21.676], [10.332, 10.77, 19.253], [5.315, 1.879, 23.437], [5.331, 3.405, 19.346], [2.473, 8.749, 18.099], [8.126, 8.87, 23.497], [9.189, 2.128, 18.84], [7.802, 3.629, 21.683], [2.876, 8.881, 23.495], [6.502, 1.792, 19.926], [4.023, 3.629, 23.074], [4.038, 4.921, 18.96], [1.437, 1.877, 21.97], [6.439, 7.108, 17.74], [2.876, 1.876, 23.496], [4.003, 9.073, 19.355], [0.025, 10.628, 21.484], [5.317, 8.878, 23.441], [5.252, 10.746, 19.297], [8.306, 2.55, 16.904], [2.875, 5.381, 23.505], [4.024, 7.128, 23.074], [7.779, 5.505, 18.21], [5.275, 10.623, 21.481], [9.178, 9.017, 19.627], [3.64, 7.089, 17.865], [6.31, 10.301, 17.683], [0.032, 7.123, 21.491], [1.242, 5.452, 19.824], [0.066, 1.872, 23.444], [7.799, 10.625, 21.688], [7.288, 2.765, 13.711], [10.222, 10.771, 16.445], [0.355, 9.435, 13.938], [7.253, 2.646, 15.212], [4.517, 5.064, 11.764], [2.234, 10.887, 16.56], [7.659, 1.534, 12.879], [10.089, 1.916, 16.137], [5.11, 4.78, 15.554], [0.08, 9.903, 15.213], [10.376, 6.585, 15.285], [9.017, 10.404, 17.45], [5.143, 0.506, 15.118], [6.329, 7.602, 13.065]]}, "run_times": ["melt and quench of 2 cells with the learned potential PET-MAD, 64 runs (158 atoms): 2,095 to 4,221 s each on 4 vCPUs (AMD EPYC, Intel Xeon).", "r²SCAN relaxation, 125 runs (158 atoms): 93 to 1,151 s each on 16 vCPUs (AMD EPYC, Intel Xeon).", "HSE06 single point, 4 runs (158 atoms): 336 to 896 s each on 16 vCPUs (AMD EPYC, Intel Xeon)."]}